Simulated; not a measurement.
{"formula": "KHF2", "space_group": "I4/mcm", "property": "large polarons", "method": {"name": "r²SCAN, by Fröhlich's model and Feynman's solution of it, from the band masses, the Born charges and the vibrations at Γ", "program": "dft", "known_error": "In our tests on six simple semiconductors and halides, the electrons' coupling lay within 20% of the value that follows from measurements in five (listed by Devreese, arXiv:cond-mat/0004497) and was half of it in CuCl (whose measured phonon we took from memory), and holes, edges of d or f bands and compounds of Pb, Bi or Po weren't tested."}, "notes": ["Masses are in electron masses, at the polar phonons' energy from each band edge, and α is the Fröhlich coupling. The model leaves out short-range forces, which can trap a carrier whatever its α.", "Here k is in the reciprocal vectors of the cell that is given.", "The remaining notes are on the crystal's structure and ground state.", "The gap of a halide in r²SCAN is typically 25 to 35% too narrow, by our tests."], "caution": "Some of these results are doubtful; see the notes after them.", "values": {"electron_frohlich_coupling": 4.43, "electron_polaron_binding_meV": 319, "electron_polaron_mass_m_e": 1.7, "hole_frohlich_coupling": 15.0, "hole_polaron_binding_meV": null, "hole_polaron_mass_m_e": null, "mean_longitudinal_polar_phonon_meV": 67}, "structure": {"cell": {"a": 5.615, "c": 6.731}, "sites": [["K", "4a", 0, 0, 0.25], ["H", "4d", 0, 0.5, 0], ["F", "8h", 0.1434, 0.6434, 0]], "relaxed_in": "r²SCAN", "starting_structure": "a measured one from the Crystallography Open Database"}, "ground_state": {"method": "r²SCAN", "program": "dft", "energy_above_hull_meV_per_atom": 0, "magnetic_order": "none"}, "notes_on_the_results": {"notes": ["ε∞ is 1.88 and ε₀ is 6.12, and 1/ε∞ − 1/ε₀, as a mean over directions, is 0.367. The longitudinal polar modes that screen most lie between 29 and 210 meV. One mean stands for them only roughly.", "Electrons, at Γ: the conductivity mass is 0.58, and α uses ⟨√m⟩² = 0.58. Summed over the polar modes, α is 4.43, and with a mean phonon of 67 meV the length √(ħ/2mω) is 9.9 Å. The polaron is bound by 319 meV, and its mass is 1.7.", "Holes, at the zone-boundary point k = (0, 0, 1): the conductivity mass is 5.4, and α uses ⟨√m⟩² = 6.4. Summed over the polar modes, α is 14.99, and with a mean phonon of 63 meV the length √(ħ/2mω) is 3.1 Å. The polaron is bound by 1690 meV, and its mass is 10000. With the band's anisotropy, the coupling is taken to add to the polaron's mass as α = 18.32 would in a round band. By direction and band, the masses run from about 3.4 to 27 or more, so one mass stands for them only roughly. The polaron's binding and mass count as no value, since so strongly coupled a carrier may well trap itself and hop, which a large polaron's model doesn't describe."]}, "run_times": {"this_property": ["r²SCAN DFPT Γ-point phonons, permittivity and Born charges with their ground state (8 atoms, 5×5×5 k-mesh, further k-points of its own for the field's response): 14 s on 16 vCPUs (AMD EPYC).", "r²SCAN single point with band energies, 2 runs (8 atoms, 5×5×5 k-mesh, bands at 49 k-points): 4 to 10 s each on 4 vCPUs.", "Together these used 4.7 vCPU-minutes."]}}